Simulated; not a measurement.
{"material": "amorphous SiO₂/largely crystalline HfO₂ with an oxide layer of 50% Dy and 50% Ta", "family": "dipole layers between amorphous silica and largely crystalline hafnia", "design": {"dopant": "Ta", "codopant": "Dy", "share": 50}, "added_cations_1e14_per_cm2": {"Dy": 3.63, "Ta": 3.63}, "method": "Learned potentials made this structure. NEP89 quenched the two films, and PET-MAD relaxed them, and then, with every mass set to 25 u, melted the middle of the stack at 5000 K, held it at 3200 K for 4.5 ps, cooled it to 1400 K in 9 ps and then to 100 K, and relaxed it. r²SCAN in our DFT code at 500 eV (PAW, Γ point, dipole correction) then relaxed it for up to 12 steps, towards 0.12 eV/Å. Atoms tagged 0 stayed where the potentials put them, and those tagged 2 moved as one body. The undoped stacks' and crystalline oxides' values were calculated beforehand in our DFT code, with the same PAW files. A threshold shift is the vacuum step of a blank, which is the same stack with a layer of HfO₂, less this stack's. The learned potential is poor for open 4f shells, so it melted Y in place of Dy, and only the DFT relaxation tells the two apart. There Dy is trivalent, with its 4f electrons held in the core, so their levels are left out of the gap.", "check_against_measurements": "This method missed its check: for six elements, differences between mean shifts were 0.32 V off, where 0.25 was allowed and predicting no change gives 0.44. That supports a large change's direction, and not its size. The other quantities are unchecked. Measured with Dy alone, in other stacks: about −0.25 V from a 1 nm cap, of which an unknown share reached the interface (Van Elshocht et al., Journal of Vacuum Science and Technology B 27, 209, 2009).", "limits": "There is no silicon channel, gate metal or fixed charge, and the layer was put at the interface by hand. The potentials have no explicit long-range electrostatics. PET-MAD's energies favour large dipoles more than r²SCAN's do, so it probably exaggerates differences between layers. The slab's free faces can set its gap. The melt's height is fixed by an assumed volume for each oxide, which the added thickness mostly repeats.", "note": "This is one small glass. Its step scatters from glass to glass by 0.6 to 1.2 V, depending on the layer, so only the mean of many is a prediction. A state's shares are as our DFT code divides it among the atoms, and another division would give other shares.", "caution": "Some of these results are doubtful; see the notes after them.", "zero_of_the_shifts": "The blank only adds HfO₂ to HfO₂, which should shift nothing, yet its vacuum step lies 0.26 ± 0.05 V from that of the stack with no layer, for an unknown cause. So the zero of these shifts is unsure by about that much, and those from the blank were mostly more negative than the measured ones. This layer's mean shift is negative from the blank and positive from the stack with no layer, so the calculation doesn't show which way it moves a threshold.", "threshold_shift_of_all_cells_V": {"mean": -0.116, "standard_error": 0.074, "cells": 128, "mean_from_the_stack_with_no_layer": 0.149}, "r2SCAN": {"vacuum_step_hafnia_less_silica_eV": -1.166, "slab_gap_eV": 4.155, "highest_filled_state_shares": {"O": 0.96, "Si": 0.01, "Hf": 0.01, "Ta": 0.01, "Dy": 0.01}, "lowest_empty_state_shares": {"O": 0.35, "Si": 0.02, "Hf": 0.08, "Ta": 0.55, "Dy": 0.01}, "threshold_shift_V": 0.37, "largest_force_left_eV_per_angstrom": 0.102, "dopants": {"Dy": {"effective_coordination_number": 5.77, "oxygen_bond_angstrom": 2.3, "share_of_its_oxygens_on_Si": 0.24, "share_of_its_oxygens_on_Hf": 0.67}, "Ta": {"effective_coordination_number": 4.98, "oxygen_bond_angstrom": 1.952, "share_of_its_oxygens_on_Si": 0.35, "share_of_its_oxygens_on_Hf": 0.5}}, "Si_O_Si_bridges": 42, "oxygens_on_one_Si": 12, "O_O_bonds": 0}, "structure_from_the_learned_potentials": {"cell_angstrom": [10.5, 10.5, 29.0], "elements": "O Si O O Si O O O Si O O O Si Si O O Si O O Si Si Si O O O O O O O Si Si O O Si O Si Si O Si O O O O O O O Si O O Si O Si O Si O Si O O O Si O O O Si O O Si Si O O O O O O Hf O O Hf O Hf O Hf O O Hf O O O O O O Hf O O Hf Hf O O Hf O Hf O O O O O O Hf Hf Hf O Hf O Hf Hf O Hf O O O O Hf O O O Hf Hf O O Hf O O O Hf O O Hf O O O Hf O O O O O Ta O O Ta O O Ta Dy O O Dy O O O O O Dy Dy Ta O O O", "tags": "111010011110011110000000011011011100110100001000111110100110100100001011222122221211212122112121111122112111112221121122112212211222121112221221111111111111111111111111", "positions_angstrom": [[1.067, 9.986, 11.946], [10.196, 6.212, 13.776], [5.993, 6.189, 8.952], [5.727, 4.44, 7.163], [4.326, 7.524, 11.83], [9.86, 3.636, 5.763], [4.069, 10.345, 7.502], [9.124, 6.281, 10.463], [0.862, 1.1, 11.682], [6.856, 3.789, 9.48], [5.49, 6.434, 12.274], [3.89, 1.062, 5.159], [5.192, 7.603, 5.947], [6.879, 0.205, 9.307], [0.827, 4.912, 9.99], [3.126, 5.834, 8.973], [1.538, 6.133, 9.15], [2.062, 2.992, 5.512], [9.553, 6.292, 5.921], [6.739, 4.906, 8.32], [4.602, 10.347, 5.956], [10.162, 10.208, 6.389], [0.714, 2.523, 7.699], [4.682, 3.587, 5.075], [3.867, 2.398, 7.418], [5.959, 4.912, 14.522], [2.076, 2.002, 12.282], [0.279, 1.008, 5.592], [8.895, 2.314, 8.578], [9.759, 7.674, 9.863], [3.622, 2.554, 5.798], [0.915, 7.476, 9.907], [4.957, 1.183, 12.094], [5.709, 4.889, 12.883], [6.201, 0.14, 6.124], [4.479, 6.776, 8.791], [2.668, 6.908, 14.373], [0.606, 1.462, 10.104], [4.22, 1.172, 8.444], [3.7, 0.644, 9.913], [7.399, 4.626, 5.187], [4.439, 8.884, 5.249], [8.222, 4.952, 7.634], [5.248, 6.187, 5.153], [5.872, 1.27, 8.603], [1.017, 6.368, 7.629], [5.783, 4.693, 5.57], [9.318, 7.638, 8.257], [3.083, 7.046, 12.807], [9.993, 4.996, 10.953], [4.322, 9.162, 12.09], [4.669, 10.441, 11.111], [9.258, 5.577, 14.934], [8.778, 4.847, 6.088], [6.877, 3.961, 12.3], [7.301, 9.563, 6.627], [8.658, 9.953, 5.848], [9.158, 3.604, 10.809], [3.598, 6.032, 15.382], [10.303, 7.266, 7.013], [6.021, 9.86, 10.373], [10.142, 0.188, 7.943], [4.367, 7.405, 7.318], [8.092, 2.847, 9.858], [7.586, 9.566, 8.229], [0.325, 8.695, 6.359], [10.347, 1.604, 8.71], [0.586, 2.57, 6.084], [10.355, 5.197, 12.514], [6.732, 8.081, 6.224], [9.301, 8.905, 10.833], [4.27, 7.599, 10.194], [8.72, 9.546, 21.91], [5.221, 6.823, 22.11], [1.721, 8.297, 23.496], [6.956, 5.214, 20.109], [3.462, 1.901, 23.919], [10.467, 0.461, 22.389], [5.214, 4.294, 21.913], [10.467, 5.71, 22.396], [8.984, 2.313, 16.91], [5.223, 8.296, 23.5], [3.758, 0.351, 20.228], [9.772, 7.702, 13.265], [6.968, 0.459, 22.397], [3.497, 5.596, 20.313], [6.966, 1.899, 23.924], [8.5, 0.061, 18.19], [10.471, 9.592, 23.863], [1.718, 6.822, 22.108], [0.278, 3.316, 19.141], [10.232, 1.538, 18.488], [1.717, 1.573, 22.104], [1.147, 6.361, 14.51], [8.715, 3.046, 23.5], [1.714, 4.728, 19.648], [3.531, 8.458, 19.236], [8.244, 10.306, 13.594], [4.744, 4.18, 15.948], [8.33, 2.501, 19.333], [1.715, 3.045, 23.497], [6.974, 9.592, 23.873], [5.56, 2.584, 19.269], [7.22, 0.351, 16.088], [3.47, 7.153, 23.919], [1.719, 5.981, 18.076], [10.229, 0.294, 20.21], [5.252, 9.516, 19.831], [9.136, 0.814, 15.286], [6.963, 1.855, 17.997], [10.467, 1.898, 23.92], [3.468, 5.71, 22.394], [8.72, 6.823, 22.109], [1.654, 9.409, 19.396], [3.671, 1.544, 18.526], [8.717, 1.576, 22.107], [8.413, 4.051, 15.954], [4.718, 5.288, 17.736], [3.473, 9.595, 23.871], [10.472, 7.15, 23.924], [4.596, 2.253, 16.857], [8.687, 9.457, 19.888], [5.226, 9.544, 21.914], [5.218, 1.572, 22.11], [6.963, 0.088, 20.382], [8.722, 8.296, 23.497], [6.968, 5.708, 22.398], [3.1, 3.336, 19.14], [0.146, 9.943, 14.536], [3.468, 0.459, 22.394], [6.958, 4.341, 23.874], [1.724, 9.544, 21.91], [2.9, 0.579, 14.537], [5.215, 3.047, 23.499], [8.594, 8.162, 16.612], [10.395, 5.588, 20.271], [5.07, 4.497, 19.61], [8.709, 4.296, 21.916], [6.972, 7.149, 23.925], [1.715, 4.294, 21.914], [8.821, 4.411, 19.67], [10.46, 4.341, 23.87], [3.464, 4.344, 23.871], [1.67, 0.83, 18.826], [5.536, 8.556, 16.442], [6.696, 3.583, 16.81], [1.784, 10.09, 15.729], [9.896, 1.155, 12.404], [2.65, 8.364, 15.172], [3.662, 2.42, 13.353], [3.167, 0.054, 17.018], [1.396, 8.737, 17.424], [7.149, 9.125, 17.157], [3.481, 7.218, 17.312], [5.603, 0.168, 18.142], [4.313, 4.018, 12.56], [10.302, 6.992, 17.581], [6.981, 8.423, 18.984], [10.316, 8.306, 19.409], [0.396, 0.794, 16.547], [3.172, 3.369, 14.867], [8.541, 2.545, 14.488], [7.154, 1.896, 12.804], [4.885, 0.388, 15.674], [9.797, 9.546, 12.664], [8.994, 5.091, 17.729], [7.622, 1.336, 10.429], [5.396, 2.054, 14.308]]}, "structure_after_r2SCAN": {"cell_angstrom": [10.5, 10.5, 29.0], "elements": "O Si O O Si O O O Si O O O Si Si O O Si O O Si Si Si O O O O O O O Si Si O O Si O Si Si O Si O O O O O O O Si O O Si O Si O Si O Si O O O Si O O O Si O O Si Si O O O O O O Hf O O Hf O Hf O Hf O O Hf O O O O O O Hf O O Hf Hf O O Hf O Hf O O O O O O Hf Hf Hf O Hf O Hf Hf O Hf O O O O Hf O O O Hf Hf O O Hf O O O Hf O O Hf O O O Hf O O O O O Ta O O Ta O O Ta Dy O O Dy O O O O O Dy Dy Ta O O O", "tags": "111010011110011110000000011011011100110100001000111110100110100100001011222122221211212122112121111122112111112221121122112212211222121112221221111111111111111111111111", "positions_angstrom": [[0.994, 10.093, 11.787], [10.226, 6.241, 13.575], [5.983, 6.17, 8.975], [5.727, 4.44, 7.163], [4.307, 7.626, 11.725], [9.86, 3.636, 5.763], [4.069, 10.345, 7.502], [9.099, 6.25, 10.419], [0.862, 1.225, 11.729], [6.832, 3.73, 9.412], [5.51, 6.634, 12.248], [3.89, 1.062, 5.159], [5.192, 7.603, 5.947], [6.883, 0.197, 9.301], [0.795, 4.849, 9.883], [3.132, 5.842, 9.015], [1.532, 6.109, 9.142], [2.062, 2.992, 5.512], [9.553, 6.292, 5.921], [6.739, 4.906, 8.32], [4.602, 10.347, 5.956], [10.162, 10.208, 6.389], [0.714, 2.523, 7.699], [4.682, 3.587, 5.075], [3.867, 2.398, 7.418], [6.18, 5.022, 14.396], [2.134, 2.164, 12.013], [0.279, 1.008, 5.592], [8.892, 2.311, 8.467], [9.749, 7.647, 9.843], [3.622, 2.554, 5.798], [0.897, 7.423, 9.926], [4.899, 1.256, 12.034], [5.757, 5.076, 12.765], [6.201, 0.14, 6.124], [4.479, 6.776, 8.791], [2.652, 6.989, 14.098], [0.374, 1.536, 10.195], [4.22, 1.172, 8.444], [3.658, 0.661, 9.888], [7.399, 4.626, 5.187], [4.439, 8.884, 5.249], [8.222, 4.952, 7.634], [5.248, 6.187, 5.153], [5.864, 1.261, 8.608], [1.017, 6.368, 7.629], [5.783, 4.693, 5.57], [9.318, 7.638, 8.257], [2.983, 7.08, 12.514], [9.982, 4.958, 10.861], [4.269, 9.238, 12.061], [4.633, 10.492, 11.079], [9.23, 5.702, 14.698], [8.778, 4.847, 6.088], [6.831, 4.142, 12.062], [7.301, 9.563, 6.627], [8.658, 9.953, 5.848], [9.121, 3.584, 10.744], [3.675, 6.115, 14.999], [10.303, 7.266, 7.013], [6.005, 9.905, 10.389], [10.142, 0.188, 7.943], [4.367, 7.405, 7.318], [8.103, 2.83, 9.748], [7.586, 9.566, 8.229], [0.325, 8.695, 6.359], [10.347, 1.604, 8.71], [0.586, 2.57, 6.084], [10.434, 5.15, 12.393], [6.732, 8.081, 6.224], [9.277, 8.935, 10.702], [4.295, 7.716, 10.102], [8.638, 9.774, 21.439], [5.138, 7.051, 21.638], [1.639, 8.526, 23.024], [6.866, 5.415, 19.681], [3.38, 2.13, 23.448], [10.385, 0.689, 21.918], [5.131, 4.522, 21.442], [10.385, 5.938, 21.925], [8.93, 2.522, 16.459], [5.14, 8.525, 23.029], [3.629, 0.449, 19.78], [9.762, 7.677, 12.985], [6.886, 0.687, 21.925], [3.435, 5.813, 19.856], [6.884, 2.127, 23.453], [8.469, 0.252, 17.737], [10.388, 9.821, 23.391], [1.636, 7.051, 21.636], [0.207, 3.562, 18.655], [10.177, 1.778, 18.032], [1.635, 1.802, 21.632], [1.148, 6.442, 14.331], [8.632, 3.274, 23.029], [1.651, 4.939, 19.204], [3.512, 8.6, 18.828], [8.228, 10.446, 13.164], [4.691, 4.271, 15.658], [8.317, 2.679, 18.948], [1.633, 3.273, 23.025], [6.891, 9.821, 23.401], [5.457, 2.701, 18.913], [7.218, 0.484, 15.598], [3.388, 7.381, 23.448], [1.686, 6.166, 17.624], [10.149, 0.544, 19.769], [5.224, 9.668, 19.369], [9.21, 1.118, 14.796], [6.939, 1.959, 17.714], [10.385, 2.126, 23.449], [3.386, 5.938, 21.923], [8.637, 7.052, 21.637], [1.669, 9.65, 18.993], [3.576, 1.744, 18.166], [8.635, 1.804, 21.636], [8.143, 4.259, 15.553], [4.651, 5.436, 17.362], [3.39, 9.824, 23.4], [10.389, 7.379, 23.452], [4.381, 2.396, 16.491], [8.664, 9.66, 19.433], [5.143, 9.772, 21.443], [5.136, 1.8, 21.639], [6.897, 0.341, 19.894], [8.639, 8.525, 23.026], [6.885, 5.937, 21.926], [3.028, 3.527, 18.794], [0.071, 9.792, 14.382], [3.385, 0.688, 21.922], [6.876, 4.57, 23.403], [1.642, 9.772, 21.438], [2.85, 0.714, 14.267], [5.132, 3.275, 23.028], [8.577, 8.284, 16.24], [10.312, 5.834, 19.77], [5.002, 4.638, 19.222], [8.627, 4.524, 21.445], [6.89, 7.377, 23.454], [1.633, 4.522, 21.442], [8.74, 4.614, 19.221], [10.378, 4.569, 23.399], [3.381, 4.572, 23.4], [1.585, 1.073, 18.411], [5.513, 8.71, 16.039], [6.551, 3.656, 16.608], [1.722, 10.182, 15.452], [10.189, 1.389, 12.839], [2.681, 8.444, 14.879], [3.573, 2.642, 13.203], [3.136, 0.097, 16.749], [1.306, 8.929, 17.053], [7.152, 9.304, 16.687], [3.477, 7.367, 16.937], [5.568, 0.323, 17.687], [4.316, 4.269, 12.515], [10.229, 7.126, 17.28], [6.956, 8.632, 18.567], [10.308, 8.535, 19.044], [0.41, 1.046, 16.082], [2.955, 3.526, 14.666], [8.322, 2.795, 14.125], [6.961, 2.071, 12.597], [4.818, 0.491, 15.383], [9.785, 9.526, 12.544], [8.804, 5.315, 17.345], [7.663, 1.331, 10.362], [5.295, 2.362, 14.156]]}, "notes_on_the_results": {"known_limit": "Where our DFT code holds a lanthanide's 4f shell in the core, it uses pslibrary's PAW files with an added f projector. That projector was set by agreement with VASP, so a repeat in VASP isn't wholly independent. "}, "run_times": ["melt and quench of 2 cells with the learned potential PET-MAD, 64 runs (168 atoms): 2,017 to 6,355 s each on 4 vCPUs (AMD EPYC, Intel Xeon).", "r²SCAN relaxation in our DFT code, 128 runs (168 atoms): 111 to 1,017 s each on 16 vCPUs (AMD EPYC, Intel Xeon).", "HSE06 single point in our DFT code, 4 runs (168 atoms): 610 to 1,222 s each on 16 vCPUs (AMD EPYC, Intel Xeon)."]}